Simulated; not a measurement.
{"material": "amorphous Sn₆₆In₃₄ oxide", "family": "amorphous oxide semiconductors", "design": {"base": "Sn", "second": "In", "second_percent": 34, "third": null, "third_percent": 0, "fourth": null, "fourth_percent": 0}, "nominal_atomic_percent": {"In": 12.01, "O": 64.66, "Sn": 23.32}, "method": "One cell of this glass, which learned potentials quenched from the melt and DFT then relaxed. One cell's values scatter about the glass's. Springs kept the hot anions from pairing. So fast a quench leaves more disorder than a real glass has, and the composition may really crystallise or unmix. VASP then calculated the cells in r²SCAN+rVV10 at one k-point, without spin. A cell counts as relaxed if no force is over 0.15 eV/Å. A learned potential proposes how the ions follow a strain or a field, and directions in which it slides are pinned. That can leave one cell's modulus a fifth too high. The moduli are Voigt's averages, an upper bound. Neighbours are counted within 1.32 times the cation's usual distance to its three nearest anions, and their means are over the cations. The mean bond length averages each kind of bond's median. The formation energy is from the elements' crystals and molecules, whose runs had their own cutoff and k-meshes, with no correction. The electrons' responses are plain r²SCAN's. ε∞ is from our DFT code, by perturbation theory on a 3×3×3 mesh, with the cells as VASP had relaxed them. The ions' part of κ is VASP's, with Born charges from a finite field at one k-point. The spectrum is VASP's, of independent electrons on a 3×3×3 mesh, with the empty bands raised by HSE06's shift. Tauc's line is fitted where α is 30,000 to 200,000 per cm, and no gap is given where it ends well below the cells' lowest transitions. The index is at 633 nm, from our DFT code's ε∞, with that spectrum's dispersion.", "check_against_measurements": {"summary": "Against measurements on dense films and bulk glasses of oxides and oxynitrides, this method's mean error, and its root-mean-square error in a change, were: density 1% low and 5% (45 cases); Young's modulus 18% low and 21% (29 cases); index 1% high and 3% (34 cases); dielectric constant κ 3% low and 37% (76 cases); Tauc gap 13% low and 23% (31 cases, and 1 with no value). Over amorphous materials of all sorts, they were 1% high and 2% for 50 bond lengths, and 1% high and 13% for 53 coordination numbers. No formation energy or thermal conductivity was compared. Those cases had ε∞ from VASP's finite field at one k-point, so the index and κ with our DFT code's ε∞ haven't been compared with measurements.", "properties": {"density": {"bar": "met", "least_change_taken_as_resolved": "12%"}, "Young's modulus": {"bar": "missed, with an error in a change of 21% (23% among films), against a bar of 11% and 64% for predicting no change", "least_change_taken_as_resolved": "26%"}, "refractive index": {"bar": "missed, with an error in a change of 4.1% among films, against a bar of 3.5% and 19% for predicting no change", "least_change_taken_as_resolved": "7%"}, "dielectric constant κ": {"bar": "missed, with an error in a change of 37% (45% among films), against a bar of 15% and 90% for predicting no change", "least_change_taken_as_resolved": "57%"}, "mean bond length": {"bar": "missed, with an error in a change of 2.7% among films, against a bar of 2% and 22% for predicting no change", "least_change_taken_as_resolved": "4%"}, "mean coordination number": {"bar": "missed, with an error in a change of 13% (15% among films), against a bar of 10% and 69% for predicting no change", "least_change_taken_as_resolved": "17%"}}}, "atoms_in_the_cell": {"In": 12, "O": 66, "Sn": 24}, "density_g_per_cm3": 6.735, "youngs_modulus_gpa": 118.307, "mean_coordination": 5.833, "mean_bond_length_angstrom": 2.099, "formation_energy_ev_per_atom": -1.772, "static_dielectric_constant": 15.637, "refractive_index": 2.157, "bulk_modulus_gpa": 110.872, "shear_modulus_gpa": 44.74, "electronic_dielectric_constant": 4.396, "hse06_gap_between_levels_at_gamma_ev": 2.269, "failures": [], "structure_from_the_learned_potential": {"cubic_cell_side_angstrom": 10.941, "positions_angstrom": {"In": [[1.944, 10.06, 5.881], [2.565, 5.301, 6.99], [9.823, 2.97, 0.691], [7.407, 7.688, 1.08], [5.318, 6.598, 3.637], [6.413, 5.257, 6.482], [3.787, 9.549, 2.658], [10.306, 10.618, 9.369], [4.161, 6.24, 0.569], [6.677, 0.709, 4.588], [0.989, 5.002, 10.157], [9.877, 10.791, 5.764]], "O": [[2.324, 2.403, 3.349], [7.848, 2.886, 9.161], [10.756, 3.107, 7.072], [9.889, 5.973, 7.667], [3.378, 1.82, 0.229], [5.805, 2.279, 10.752], [3.702, 7.42, 2.363], [9.116, 7.349, 2.295], [2.988, 10.071, 9.277], [6.064, 10.628, 9.401], [4.982, 1.881, 5.23], [9.738, 1.673, 2.807], [7.779, 3.606, 0.916], [4.977, 2.255, 8.163], [2.457, 8.313, 7.228], [6.981, 0.432, 1.119], [5.894, 5.645, 1.799], [10.636, 10.147, 2.348], [6.409, 7.267, 5.59], [3.822, 6.948, 5.021], [8.184, 10.217, 3.825], [8.474, 9.111, 6.343], [5.549, 4.616, 4.476], [8.16, 6.11, 10.78], [4.144, 9.914, 5.953], [1.203, 6.332, 5.574], [5.647, 7.772, 0.105], [0.716, 0.612, 4.828], [5.115, 0.117, 3.143], [0.099, 9.051, 5.495], [4.568, 5.984, 7.302], [4.291, 10.305, 0.669], [9.363, 6.881, 4.885], [8.839, 9.275, 0.677], [8.065, 8.435, 9.203], [2.617, 0.869, 6.972], [2.752, 5.039, 3.422], [6.594, 8.133, 3.04], [2.206, 10.852, 1.897], [10.882, 7.035, 10.638], [10.729, 8.394, 8.314], [1.606, 6.186, 8.6], [2.857, 3.56, 6.064], [2.328, 9.055, 4.019], [9.273, 1.007, 0.082], [5.516, 8.526, 8.155], [2.283, 3.493, 8.84], [8.478, 0.202, 8.595], [7.337, 2.328, 3.478], [0.753, 9.519, 10.668], [10.118, 4.095, 9.763], [7.514, 5.294, 8.356], [3.206, 7.713, 10.317], [8.163, 4.042, 6.113], [0.653, 7.054, 2.618], [0.815, 2.266, 1.278], [8.626, 1.423, 5.564], [8.246, 4.764, 3.45], [4.828, 2.967, 2.443], [10.739, 4.092, 4.041], [5.043, 4.765, 10.119], [2.556, 4.759, 0.568], [10.806, 4.748, 1.47], [0.15, 0.179, 7.456], [6.432, 0.043, 6.596], [0.914, 1.171, 9.716]], "Sn": [[10.639, 8.392, 1.286], [7.241, 9.669, 7.903], [10.658, 7.384, 6.418], [1.603, 3.917, 2.208], [9.155, 3.948, 7.883], [9.285, 6.959, 9.314], [3.842, 3.32, 4.38], [9.037, 3.029, 4.471], [1.689, 8.189, 9.117], [2.241, 0.174, 10.861], [4.587, 0.819, 6.873], [4.414, 7.969, 6.618], [5.061, 1.189, 1.422], [4.728, 9.156, 9.97], [9.976, 5.761, 3.159], [7.045, 4.505, 10.188], [8.783, 10.936, 1.938], [1.206, 1.947, 7.832], [6.615, 3.944, 2.591], [0.818, 0.941, 2.91], [7.925, 8.274, 4.548], [7.367, 1.111, 10.08], [4.082, 3.023, 9.723], [2.194, 7.046, 3.884]]}}, "structure_relaxed_by_dft": {"cubic_cell_side_angstrom": 10.921, "positions_angstrom": {"In": [[1.949, 10.037, 5.861], [2.548, 5.27, 7.0], [9.814, 2.96, 0.683], [7.387, 7.678, 1.079], [5.306, 6.577, 3.62], [6.388, 5.237, 6.468], [3.802, 9.525, 2.663], [10.286, 10.607, 9.346], [4.154, 6.233, 0.562], [6.665, 0.709, 4.586], [0.983, 4.999, 10.144], [9.849, 10.759, 5.751]], "O": [[2.335, 2.381, 3.342], [7.831, 2.877, 9.128], [10.738, 3.13, 7.048], [9.856, 5.967, 7.657], [3.371, 1.819, 0.231], [5.793, 2.293, 10.732], [3.689, 7.4, 2.351], [9.091, 7.341, 2.306], [2.976, 10.067, 9.271], [6.033, 10.626, 9.369], [4.975, 1.884, 5.242], [9.729, 1.677, 2.797], [7.773, 3.589, 0.908], [4.957, 2.265, 8.154], [2.451, 8.304, 7.218], [6.966, 0.432, 1.107], [5.895, 5.634, 1.781], [10.613, 10.13, 2.354], [6.405, 7.247, 5.585], [3.818, 6.93, 5.007], [8.178, 10.189, 3.818], [8.457, 9.076, 6.334], [5.537, 4.6, 4.469], [8.149, 6.098, 10.768], [4.155, 9.884, 5.936], [1.199, 6.312, 5.564], [5.634, 7.76, 0.101], [0.717, 0.619, 4.832], [5.113, 0.122, 3.149], [0.103, 9.029, 5.473], [4.548, 5.957, 7.292], [4.3, 10.287, 0.681], [9.354, 6.859, 4.879], [8.823, 9.26, 0.671], [8.031, 8.404, 9.19], [2.621, 0.851, 6.967], [2.752, 5.026, 3.41], [6.567, 8.13, 3.036], [2.206, 10.817, 1.9], [10.862, 7.028, 10.635], [10.703, 8.392, 8.305], [1.587, 6.191, 8.589], [2.816, 3.534, 6.055], [2.325, 9.035, 4.008], [9.256, 1.003, 0.074], [5.491, 8.508, 8.149], [2.27, 3.502, 8.816], [8.455, 0.19, 8.576], [7.333, 2.312, 3.458], [0.747, 9.51, 10.66], [10.093, 4.089, 9.738], [7.479, 5.285, 8.335], [3.188, 7.704, 10.308], [8.145, 4.04, 6.088], [0.655, 7.044, 2.606], [0.828, 2.238, 1.258], [8.612, 1.423, 5.561], [8.239, 4.755, 3.43], [4.82, 2.961, 2.438], [10.734, 4.079, 4.036], [5.031, 4.776, 10.088], [2.578, 4.723, 0.549], [10.808, 4.733, 1.462], [0.138, 0.19, 7.436], [6.431, 0.041, 6.588], [0.907, 1.19, 9.681]], "Sn": [[10.617, 8.386, 1.295], [7.222, 9.638, 7.888], [10.641, 7.371, 6.413], [1.627, 3.888, 2.186], [9.127, 3.948, 7.859], [9.277, 6.951, 9.313], [3.832, 3.313, 4.383], [9.028, 3.022, 4.461], [1.684, 8.191, 9.104], [2.213, 0.195, 10.849], [4.591, 0.809, 6.878], [4.404, 7.943, 6.608], [5.056, 1.188, 1.423], [4.714, 9.15, 9.961], [9.97, 5.749, 3.157], [7.03, 4.499, 10.168], [8.761, 0.006, 1.934], [1.205, 1.952, 7.785], [6.609, 3.931, 2.58], [0.823, 0.931, 2.912], [7.913, 8.247, 4.534], [7.349, 1.116, 10.05], [4.061, 3.038, 9.713], [2.19, 7.029, 3.878]]}}, "run_times": ["r²SCAN response to a field in our DFT code, 4 runs (99 to 102 atoms): 31 to 45 s each on one H100."]}